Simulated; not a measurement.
{"formula": "Ba4NiOs2O12", "space_group": "R-3m", "property": "magnetocrystalline anisotropy and orbital moments", "method": {"name": "r²SCAN with spin–orbit coupling, by second variation with a local stand-in for r²SCAN's exchange–correlation kernel in the spins' response", "program": "dft", "known_error": "On 20 ferromagnetic metals in our tests, given their measured structures and orders, it had the measured easy direction for 15 and the anisotropy constant within a factor of two for 10, but another order can reverse its sign."}, "notes": ["The finest k-mesh has 1,568 points, with 145 empty bands and a smearing of 0.1 eV.", "An element's sites are numbered as they come in the structure.", "The remaining notes are on the crystal's structure and ground state.", "The magnetic orders were compared without spin–orbit coupling, which is strong on Os, and can change which is lowest.", "r²SCAN+U can choose the wrong magnetic order, or give one to a crystal that really has none."], "caution": "The crystal's structure or ground state is in some doubt; see the notes after the results.", "structure": {"cell": {"a": 5.694, "c": 27.623}, "sites": [["Ba", "6c", 0, 0, 0.1304], ["Ba", "6c", 0, 0, 0.2916], ["Ni", "3a", 0, 0, 0], ["Os", "6c", 0, 0, 0.4187], ["O", "18h", 0.1565, 0.8435, 0.4547], ["O", "18h", 0.1591, 0.8409, 0.623]], "relaxed_in": "r²SCAN+U (U = 2.4 eV on Ni)", "starting_structure": "a guess, made by putting other elements into another crystal's structure, and relaxing or resizing it with learned potentials"}, "values": {"anisotropy_constant_MJ_per_m3": null}, "ground_state": {"method": "r²SCAN+U", "program": "dft", "energy_above_hull_meV_per_atom": 0, "magnetic_order": "ferromagnetic"}, "notes_on_the_results": {"notes": ["None of the figures below is given as a value, since it is an oxide or a halide that comes out as a metal, which is often false and then spoils the anisotropy.", "Spin–orbit coupling is added to the collinear state by second variation. In r²SCAN the spin moments within atomic spheres are Ni 1.70, Os 0.43, O1 0.04, O2 0.07 μB. This calculation leaves out the U, so its moments and gap differ from the ground state's. The net spin moment gives μ₀M = 0.18 T. The magnetic atoms are taken to be those of Ni and Os.", "The easy axis comes out as c. Spins at right angles to it, along a, cost 1.24 meV per magnetic atom more, so K = 2.30 MJ/m³, to within about 0.55 from the k-points and their smearing.", "Orbital moments within atomic spheres, in second variation, with the spins along c and then along a, and positive where parallel to the atom's spin: Ni 0.092 and 0.090; Os −0.177 and −0.206; O1 −0.009 and −0.010; O2 −0.009 and −0.006 μB.", "The remaining notes are on the crystal's structure and ground state.", "The Os ions lie on a symmetry axis and, by a rough count from the net moment, may have their d level partly filled. Uniform strains that split it led to no clearly lower state, but no run started from a Jahn–Teller distortion that alternates from ion to ion. So r²SCAN+U could have missed a gap that needs such a distortion, or an order of the orbitals or charges.", "The crystal comes out as a metal with its U, which suits insulators: a U favours moments, and an order of charges or orbitals that would open a gap can be missed."]}, "run_times": {"this_property": ["r²SCAN single point with force-theorem magnetic anisotropy, 2 runs (19 atoms, 196 k-points, spin-polarised): 50 s and 2.4 min (1,568-point k-mesh for the non-self-consistent bands) on 16 vCPUs (Intel Xeon).", "pymatgen, Ewald sums of magnetic dipoles: 1 s on 4 vCPUs (Intel Xeon).", "Together these used 52 vCPU-minutes."]}}